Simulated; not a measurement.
{"formula": "CaAu4Si2", "space_group": "Cmmm", "property": "surface energy and work function", "of": {"face": "(1 1 0)", "terminations": ["Ca, with Au at 0.72 Å beneath it as cut", "Au, with Au at 0.65 Å and Si at 0.99 Å beneath it as cut"]}, "method": {"name": "r²SCAN on a slab", "program": "dft", "known_error": "In our r²SCAN tests, work functions were 0.2 eV too low on average and up to 0.7 (37 faces of 16 crystals), and five elements' mean surface energies within 21% of measurement; compounds' are untested."}, "notes": ["The surface stress is rough: in our test on one face of a metal, it went from 0.8 to 1.9 N/m with the mesh and the thickness.", "The cut breaks 19.2 Au–Au (2.99 to 3.11 Å), 12.8 Ca–Au (3.17 to 3.22 Å), 12.8 Ca–Si (3.33 Å) and 6.4 Au–Si (2.47 Å) bonds per nm², for the two new faces together.", "The slab's two sides differ, so its energy and stress are their means, and any pair of numbers is in the order of the terminations.", "The slab is bare and stoichiometric. A learned potential (PET-OMat) chose its cut and starting positions, from which r²SCAN relaxed it, with its middle held. A reconstruction may have been missed, and no other thickness was tried.", "The values leave out spin–orbit coupling."], "caution": "Some of these results are doubtful; see the notes after them.", "values": {"mean_surface_energy_J_per_m2": 0.98, "work_function_eV": [2.91, 4.87], "mean_tensile_surface_stress_averaged_over_directions_N_per_m": 1.6, "outer_atoms_move_out_from_slab_middle_A": [{"Ca": -0.24}, {"Au": -0.23}]}, "structure": {"cell": {"a": 4.378, "b": 13.425, "c": 4.427}, "sites": [["Ca", "2a", 0, 0, 0], ["Au", "4i", 0, 0.3294, 0], ["Au", "4j", 0, 0.174, 0.5], ["Si", "4j", 0, 0.4118, 0.5]], "relaxed_in": "r²SCAN", "starting_structure": "a calculated one, made by putting other elements into a structure from the Materials Project or the Crystallography Open Database and relaxing it with the learned potential PET-OMat", "slab": {"atoms": 28, "thickness_A": 16.6, "surface_cell": {"a": 4.43, "b": 7.06, "gamma": 90.0}}}, "ground_state": {"method": "r²SCAN", "program": "dft", "energy_above_hull_meV_per_atom": 0, "magnetic_order": "none"}, "notes_on_the_results": {"notes": ["Relaxing moves Au atoms by up to 1.2 Å, so the values are of a face that has rearranged, and may no longer end as it was cut.", "Another cut of this face gives 0.98 J/m²."]}, "run_times": {"this_property": ["The learned potential PET-OMat, first guess at the structure, which DFT may not use (7 atoms): 10 s on 4 vCPUs (AMD EPYC).", "The learned potential PET-OMat, screening and relaxations of candidate slabs, 3 runs (at most 112 atoms): from 54 s (1 face) to 7.3 min (13 faces) on 16 vCPUs (AMD EPYC), summing to 9.4 min.", "r²SCAN relaxation in a fixed cell, 5 runs (cell with vacuum): from 47 s (42 atoms, 45 k-points, 5 steps) to 2.5 min (56 atoms, 27 k-points, 5 steps) on 16 vCPUs, summing to 6.7 min.", "r²SCAN single point, 10 runs: from 15 s (14 atoms, 975 k-points) to 2.8 min (56 atoms, 65 k-points, cell with vacuum) on 16 vCPUs, summing to 9.1 min.", "Together these used 6.7 vCPU-hours.", "These runs were for 5 cuts of its faces together."]}}